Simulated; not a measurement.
{"formula": "La2Au3GaAl4", "space_group": "P-4m2", "property": "orbital make-up of the electronic states", "method": {"name": "r²SCAN, with Löwdin's projections of the states", "program": "our DFT code", "known_error": "In our tests on 61 crystals, our DFT code and VASP agreed within 0.05 eV on a centre and 1 point on a share nine times in ten, but another choice of orbitals often changes a share by 10 to 60% of itself, and typically moves a centre by 0.1 eV, or by 0.3 for an early metal's d and 0.7 for a metal's p."}, "notes": ["Our DFT code projects the states on free atoms' orbitals, made orthogonal by Löwdin's method, and our own script averages over energy, so counts and shares are approximate.", "A shell's centre is the mean energy of the middle 80% of its filled states, over all its element's atoms, and its marks are the means around their 10% and 90% points. Its count includes its share of the bonds, so a formally empty shell has one too.", "Energies are from the Fermi level, and states are counted down to −12 eV, or −17 for La 5d, Ga 4s, Ga 4p and Al 3p. A shell may have gaps between its marks, so its centre is a mean and needn't be a level. Weight in a distant band can pull a mark far out, and the centre too.", "Densities of states are of both spins, and are converged to about 5%, except beside narrow peaks and in dips. Those at the Fermi level are averaged over about 0.1 eV, so beside a steep edge they take in its tail.", "The rest of the states lies in shells that aren't named, such as most elements' outer s, or in no orbital, as between the atoms. Most metals' empty p shells aren't projected on, so their neighbours' counts and shares take in part of that weight.", "The d shell of La is wide enough to take in part of the neighbours' states, so its weight in the filled states and at the Fermi level can be too high.", "The f shell of La is empty in the free atom, so its count is mixed in from other states, and its weight in the filled states and at the Fermi level depends much on the projection.", "These states are calculated without spin–orbit coupling, which would split Au 5d."], "values": {"filled_shells": {"La 5d": {"electrons_per_atom": 2.2, "centre_eV": -2.23, "lower_mark_eV": -6.6, "upper_mark_eV": -0.3}, "La 4f": {"electrons_per_atom": 0.1, "centre_eV": -1.85, "lower_mark_eV": -5.6, "upper_mark_eV": -0.2}, "Au 5d": {"electrons_per_atom": 9.5, "centre_eV": -5.47, "lower_mark_eV": -6.4, "upper_mark_eV": -4.3}, "Ga 4s": {"electrons_per_atom": 1.1, "centre_eV": -6.68, "lower_mark_eV": -9.2, "upper_mark_eV": -2.4}, "Ga 4p": {"electrons_per_atom": 2.3, "centre_eV": -3.21, "lower_mark_eV": -7.1, "upper_mark_eV": -0.8}, "Al 3p": {"electrons_per_atom": 2.2, "centre_eV": -3.06, "lower_mark_eV": -7.1, "upper_mark_eV": -0.5}}, "states_at_the_fermi_level_per_eV_per_atom": 0.37, "mean_states_per_eV_per_atom_in_ranges_from_the_fermi_level": {"−1.5 to 0 eV": 0.52, "−0.3 to 0 eV": 0.42, "0 to 0.3 eV": 0.37, "0 to 1.5 eV": 0.29}, "shares_at_the_fermi_level_percent": {"La 5d": 38, "Al 3p": 30, "Ga 4p": 6, "Au 5d": 6, "La 4f": 4, "Ga 4s": 1, "the rest": 15}, "states_at_the_fermi_level_per_eV_per_atom_of_its_element": {"La 5d": 0.69, "La 4f": 0.079, "Au 5d": 0.074, "Ga 4s": 0.038, "Ga 4p": 0.22, "Al 3p": 0.28}}, "structure": {"cell": {"a": 4.414, "c": 10.6}, "sites": [["La", "2g", 0, 0.5, 0.247], ["Au", "1a", 0, 0, 0], ["Au", "2g", 0, 0.5, 0.6283], ["Ga", "1b", 0.5, 0.5, 0], ["Al", "1c", 0.5, 0.5, 0.5], ["Al", "1d", 0, 0, 0.5], ["Al", "2g", 0, 0.5, 0.866]], "relaxed_in": "r²SCAN", "starting_structure": "a calculated one from the Alexandria database"}, "ground_state": {"method": "r²SCAN", "program": "our DFT code", "energy_above_hull_meV_per_atom": 0, "magnetic_order": "none"}, "notes_on_the_results": {"notes": ["Within 1.5 eV of the Fermi level the density of states, per eV and atom and averaged over about 0.1 eV, is highest (0.70) at −0.85 eV. It stays above half of that from −2.23 to +0.23 eV, which reaches beyond those 1.5 eV. Within 1.5 eV of the Fermi level it is lowest (0.18) at +1.20 eV."]}, "run_times": {"this_property": ["Our DFT code, r²SCAN single point with density of states (10 atoms, 256 k-points, 1,575-point k-mesh for the density of states): 27 s on 16 vCPUs (AMD EPYC)."]}}